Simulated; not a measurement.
{"formula": "Sc8Ag2Zn", "space_group": "C2/m", "property": "optical response and colour of a metal", "method": {"name": "r²SCAN", "program": "dft", "known_error": "In our tests on 21 metals, its reflectance near 633 nm missed the measured one by 4 percentage points in the median, but by 19 to 28 in copper, TiN and AuAl₂, and in an earlier test by 38 in VN."}, "notes": ["The spectrum is that of independent particles, without local fields or spin–orbit coupling. The free electrons' damping isn't calculated, but taken as 0.1 eV. The transitions between bands are smeared by 0.1 eV, and their lifetimes, which would smooth peaks and dips, are left out.", "A reflectance is a flat surface's at normal incidence, and the colour is that of its mirror reflection in daylight. They and ε are means over polarisations. The film is free-standing and has that mean ε, and the sunlight is AM1.5G. The sphere is far smaller than the wavelength, and a value for a range is a mean over photon energy.", "The lowest plasmon is taken as the first energy at which ε₁ rises through zero with an ε₂ under 2, or under 5 if that zero is sharp. The strongest peak of energy loss can lie far higher. Over 8 eV ε₁ often grazes zero, so the plasmon can be many eV wide, and another zero could have counted. Its energy hasn't been tested against measurement."], "caution": "The crystal's structure or ground state is in some doubt; see the notes after the results.", "values": {"unscreened_plasma_energy_of_free_electrons_eV": 0.96, "least_unscreened_plasma_energy_over_polarisations_eV": 0.76, "polarisation_of_plasmon_and_onset": "in the direction in which the crystal conducts best", "lowest_plasmon_eV": 12.54, "interband_onset_eV": null, "reflectance_percent": {"450 nm": 46, "550 nm": 48, "633 nm": 52, "650 nm": 53}, "permittivity_at_633_nm": {"ε1": -1.9, "ε2": 15}, "interband_ε2": {"0.5 eV": 63, "0.75 eV": 46, "1 eV": 40, "1.25 eV": 30, "1.5 eV": 23, "2 eV": 15, "3 eV": 10, "5 eV": 4.1}, "plasmonic_quality_−ε1/ε2_at_633_nm": 0.13, "colour_CIELAB": {"L*": 75, "a*": 2, "b*": 3, "C*": 4}, "sunlight_absorbed_by_an_opaque_piece_percent": 45, "daylight_through_a_10_nm_film_percent": 33, "width_of_hyperbolic_range_eV": 0.0, "absorption_of_a_small_sphere_in_water_um2_per_um3": {"400 to 700 nm": 21, "700 to 1350 nm": 5.7}, "mean_interband_ε2_from_800_to_2500_nm": 40}, "structure": {"cell": {"a": 16.299, "b": 4.852, "c": 6.467, "beta": 108.69}, "sites": [["Sc", "4i", 0.0961, 0, 0.4527], ["Sc", "4i", 0.1664, 0, 0.9674], ["Sc", "4i", 0.3056, 0, 0.7047], ["Sc", "4i", 0.4729, 0, 0.2137], ["Ag", "4i", 0.3177, 0, 0.2958], ["Zn", "2a", 0, 0, 0]], "relaxed_in": "r²SCAN", "starting_structure": "a calculated one from the Alexandria database"}, "ground_state": {"method": "r²SCAN", "program": "dft", "energy_above_hull_meV_per_atom": 26, "magnetic_order": "none", "kind_of_order_is_decided_in_this_method": false}, "notes_on_the_results": {"notes": ["The free electrons' plasma energy is 0.96 eV (1.1 nearly perpendicular to the bc plane, 1.0 along b and 0.8 at 6° from c). The plasmon is given for light polarised in the direction in which the crystal conducts best. That polarisation's ε₁ first rises through zero at 2.17 eV, but with an ε₂ of 12 that is too damped to count as a plasmon. The lowest zero that is sharp, or has little loss, is the plasmon at 12.54 eV.", "Up to 8 eV, the mean ε₂ of the transitions between bands has a local peak of 7.6 at 6.1 eV. For light polarised in the direction in which the crystal conducts best, the ε₂ of the transitions between bands is already over 1 at 0.3 eV, the lowest energy that is looked at, so no onset is given. A clear window, in which it stays under 1 just above the plasmon, is looked for only where the plasmon lies under 5 eV.", "At 633 nm, by axis, ε is −3.7 + 14i along c, −2.3 + 13i perpendicular to the bc plane and 0.31 + 18i along b. Depending on the polarisation, the reflectance runs from 50 to 54%, a contrast of 4 points.", "Between 0.5 and 5 eV, a small sphere of it in water absorbs with its most prominent peak at 4.53 eV, where its cross-section for each volume is 85 μm² per μm³ and ε is −1.1 + 4.2i for the polarisation that absorbs most. The sphere's plasmon needs ε₁ near −3.5 and a small ε₂.", "From 1.03 eV to 1.98 eV, ε₁ is negative for one polarisation and positive for another, and that is the widest of several such stretches. But to count as hyperbolic it has to be larger in size than ε₂ in both, and no such range is 0.05 eV wide. Within that stretch it comes nearest at 1.24 eV, where ε is −9.8 + 33i at 11° from c and 3.8 + 24i along b.", "The remaining notes are on the crystal's structure and ground state.", "The magnetic order is undecided, since the lowest states are too close to rank with confidence."]}, "run_times": {"this_property": ["r²SCAN single point with independent-particle optics (11 atoms, 240 k-points, 120-point k-mesh for the optics, 179 bands, k·p interpolation between the k-points): 36 s on 16 vCPUs (AMD EPYC)."]}}